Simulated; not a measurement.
{"formula": "TlCoGaO4", "space_group": "Imma", "property": "electric field gradients and quadrupole couplings", "method": {"name": "r²SCAN+U (U = 2.3 eV on Co)", "program": "dft", "known_error": "In our tests on 74 crystals, none a known magnet or with a U, 83 quadrupole couplings lay typically 10% from the measured ones, but small ones can be far off, and in four salts with nearly degenerate d orbitals Fe's Mössbauer splittings were mostly 1.6 to 3 times too large."}, "notes": ["The gradients are for atoms at rest. Vzz is the tensor's principal value of largest size. A coupling is the size of eQVzz/h, for the isotope's tabulated quadrupole moment Q (Stone, IAEA, INDC(NDS)-0833, 2021). A site's number counts its element's sites in the structure's order.", "Spin–orbit coupling is left out, which can move the gradients at and beside Tl. In our tests it moved some heavy elements' by next to nothing, and Bi's in Bi₂Se₃ by over half.", "We haven't compared a gradient at Tl with measurement, so the known error doesn't cover it.", "The gradients are those of the magnetic state, whose order, uneven filling of the orbitals or slight distortion can give a site a gradient or an asymmetry that the structure's symmetry forbids. Where it makes a site's atoms differ, the largest is given. An NQR line leaves out the hyperfine field of that order, which would split it.", "The remaining notes are on the crystal's structure and ground state.", "In our tests on oxides, the gap in r²SCAN with a U missed measured ones by 0.5 eV on average, and was about as often too wide as too narrow.", "r²SCAN+U can choose the wrong magnetic order, or give one to a crystal that really has none."], "caution": "The crystal's structure or ground state is in some doubt; see the notes after the results.", "values": {"sites": {"Tl": {"Vzz_1e21_V_per_m2": 7.16, "asymmetry": 0.13}, "Co": {"Vzz_1e21_V_per_m2": 11.1, "asymmetry": 0.34, "isotope": "59Co", "quadrupole_coupling_size_MHz": 113, "highest_NQR_line_MHz": 23.9}, "Ga": {"Vzz_1e21_V_per_m2": 1.59, "asymmetry": 0.7, "Vzz_axis": "along a", "isotope": "69Ga", "quadrupole_coupling_size_MHz": 6.57, "highest_NQR_line_MHz": 3.54}, "O1": {"Vzz_1e21_V_per_m2": 7.32, "asymmetry": 0.48, "isotope": "17O", "quadrupole_coupling_size_MHz": 4.53, "highest_NQR_line_MHz": 1.3}, "O2": {"Vzz_1e21_V_per_m2": 6.57, "asymmetry": 0.27, "isotope": "17O", "quadrupole_coupling_size_MHz": 4.07, "highest_NQR_line_MHz": 1.2}}}, "structure": {"cell": {"a": 6.14, "b": 6.269, "c": 8.724}, "sites": [["Tl", "4a", 0, 0, 0], ["Co", "4c", 0.25, 0.25, 0.25], ["Ga", "4e", 0, 0.25, 0.6279], ["O", "8h", 0, 0.0057, 0.2567], ["O", "8i", 0.2389, 0.25, 0.4931]], "relaxed_in": "r²SCAN+U (U = 2.3 eV on Co)", "starting_structure": "a calculated one from the Alexandria database"}, "ground_state": {"method": "r²SCAN+U", "program": "dft", "energy_above_hull_meV_per_atom": 114, "magnetic_order": "antiferromagnetic"}, "notes_on_the_results": {"notes": ["By Löwdin's projections, Ga's p orbital along the axis of Vzz holds 0.41 electrons, and the two across it 0.42 each on average. These counts move charge from anions to cations, so they compare only between sites with like neighbours, and to about 0.03 electron. In our tests an imbalance of under 0.2 electron followed the gradient poorly.", "The remaining notes are on the crystal's structure and ground state.", "The electrons with a U may settle in several states, and this is the lowest that a search found in this cell."]}, "run_times": {"this_property": ["r²SCAN+U single point with electric field gradients (28 atoms, 108 k-points, spin-polarised): 24 s on 16 vCPUs (AMD EPYC).", "r²SCAN+U single point (28 atoms, 108 k-points, spin-polarised): 30 s on 16 vCPUs (AMD EPYC).", "Together these used 14 vCPU-minutes."]}}